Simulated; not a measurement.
{"film": "amorphous Ga–Zn oxide (Ga:Zn = 2:1)", "defect": "one added H", "method": "Plane-wave PAW DFT in VASP 6.6.1, with the potentials In_d, Ga_d_GW, Zn, O and H, at 450 eV, in a periodic amorphous cell of about 72 metal atoms, made self-consistent at the one k-point (¼, ¼, ¼). Each run begins with a rough one in PBEsol, which in a charged cell gives a BRMIX warning, as it starts from neutral atoms. Every run is a single point at a structure that r²SCAN relaxed in our DFT code, in a cell that a learned potential had quenched. A defect's structure is a minimum from a search about one site. It needn't be the lowest there, nor its charge the stable one. The cell has one defect for about 100 O, and a uniform background cancels any charge. Its O are matched to the perfect film's by the least movement, which also names any vacant site, and a distance from the defect is from the nearest of that site and its H. r²SCAN and LAK are meta-GGAs, and HSE06 is a screened hybrid. A shift is a core electron's binding energy, as XPS sees it, less its element's mean in the perfect cell. An initial-state shift has no hole, and is that of the depth of r²SCAN's 1s level, for the metals too. A shift with the hole comes from the cost in total energy of taking an electron from one atom's O 1s, In 3d, Ga 2p or Zn 2p shell and out of the cell, while the valence electrons relax, without spin, and the atoms and the other core electrons are held. That cost less the 1s level's depth is set against its mean over eight O, or two atoms of that metal, drawn at random from the perfect cell, and the difference is added to the initial-state shift. A defect's cell is aligned with the perfect one on the levels of the half of the atoms that lie furthest from the defect. The atoms described are any hydroxyl's O, the nearest metal to any H on metal and, where electrons are trapped, the nearby metal or pair of metals whose spheres gain most s electrons in r²SCAN. Beside an H, those must also match the metals that hold the electrons in our DFT code. If that leaves no O or no metal, the most changed one is added, which is that within 4 Å whose 1s level the defect moves most, up or down. In, Ga and Zn count as bonded to O within 2.65, 2.35 and 2.5 Å, and to H within 2.45, 2.2 and 2.25, and H to O within 1.3.", "film's_making": "The film is modelled by 8 cubic, periodic and stoichiometric cells of 168 atoms, with no surface and no hydrogen of their own. A learned potential cooled each from a melt, at 10 K/ps from 1,900 to 700 K, at no pressure. r²SCAN relaxed the cells to zero pressure, though a cube keeps a shear stress of about 1 GPa, and aged them: it put a vacancy (neutral, and +2) or a proton at each O, or a hydride beside each metal atom, relaxed, undid that and relaxed again, and kept any form that was over 0.04 eV lower with no O–O or metal–metal bond. A wider search can still find lower ones. A sputtered or ALD film isn't made so, and its structure may differ.", "known_errors": "An initial-state shift can have the wrong sign beside a defect: in our first 450 or so defects, r²SCAN's hole added 0.4 to 1.0 eV at a hydroxyl, and took 0.3 to 1.0 eV from a metal with trapped electrons, 0.2 ± 0.1 from a hydride's metal and 0.1 ± 0.2 from an O beside a vacancy. Beside a charged defect that was alone, with no free carriers, the shifts would be roughly 0.2 eV higher for each positive charge and lower for each negative one, which can be 100% of them, and that isn't added. The few drawn atoms leave the zero of the shifts with a hole unsure by about 0.04 eV, or 8% of a shift of 0.5 eV. In five defects' cells, a cutoff of 600 eV or four k-points moved r²SCAN's shifts by at most 0.01 eV, or 2% of their mean size. Between gases, such shifts were within about 5% of those of PySCF with all electrons, though each metal had only two or three gases. No larger cell was tried, and no second code has repeated a film.", "lab_check": "Against hydroxyls' measured O 1s shifts in eight crystalline hydroxides and oxyhydroxides, r²SCAN's were 14% (0.16 eV) off on average, mostly too small, which passes our bar of 25%. LAK's and HSE06's were 12% off. In amorphous InGaZnO₄, ZnGa₂O₄ and ZnAl₂O₄, seven separations of O 1s from a metal's line, less the same in that metal's own oxide, were 92% (0.23 eV) off in r²SCAN, which misses that bar, though the sources themselves scatter by 0.1 to 0.3 eV. The shifts of metal–metal bonds in GaSe and InSe had the right sign and were 33% too small, but are too few for a test. No shift at a vacancy or a hydride was checked.", "series": "XPS shifts: added H atoms in amorphous Ga–Zn oxide (Ga:Zn = 2:1)", "cell": {"name": "cell 4, site 161", "atoms_with_no_defect": "Ga48 Zn24 O96", "side_Å": 12.8, "film's_density_g/cm³": 5.08}, "charge": "+1", "hydrogen_is": "a hydroxyl", "atoms_within_4_Å_of_the_defect_or_described_below,_by_their_numbers_in_this_cell,_xyz_in_Å": "H 168: 0.00 0.00 0.00; O 95: 0.32 0.70 -0.62; O 149: -0.75 -1.08 1.00; Zn 66: -0.61 2.26 -0.07; Ga 29: -0.44 -2.33 -0.25; Zn 54: 2.15 0.75 -1.07; Ga 5: 0.17 -1.05 2.53; O 162: 1.35 -2.30 -0.73; O 158: 1.93 -0.79 1.94; O 72: -1.56 -1.81 -1.60; Ga 26: 2.66 -1.78 0.52; O 146: 3.42 -0.58 -0.63; O 161: -2.49 2.49 0.42; O 142: -0.33 0.43 3.60; O 132: -0.64 3.08 -1.88; Zn 57: 2.02 -1.80 -2.49; O 145: -3.68 -0.15 -0.08; O 74: -2.55 1.03 -2.46; O 121: -0.30 3.30 1.67; O 96: 2.84 2.44 -0.49; Zn 60: -1.03 -1.44 -3.38; Ga 42: -3.47 1.51 -0.78; O 123: 0.80 -0.80 -3.74; O 147: 2.12 2.18 2.52; Ga 25: -3.38 -1.72 -1.16", "about_this_form": ["The film doesn't go back once this defect is undone, so its changes include a lasting rearrangement."], "atoms": [{"line": "O 1s of atom 95", "is": "a hydroxyl's O", "neighbours_(and_how_many_O_each_metal_has)": "Zn at 1.89 Å (4 O), Zn at 1.89 Å (4 O); H at 0.992 Å", "from_the_defect_Å": 0.99, "in_the_perfect_film": "Ga at 1.92 Å (4 O), Zn at 1.94 Å (4 O), Zn at 2.00 Å (4 O), Zn at 2.16 Å (4 O)", "moved_from_there_Å": 0.63, "initial-state_shift_in_r²SCAN_eV": 0.14, "of_which_the_change_from_the_perfect_film_eV": -0.23, "shift_with_the_hole_eV": {"r²SCAN": 0.71, "LAK": 0.82, "HSE06": 0.69}}, {"line": "Zn 2p of atom 66", "is": "the most changed metal within 4 Å", "neighbours": "O at 1.89, 1.96, 1.98 and 2.05 Å; nearest metal Ga at 2.98 Å", "from_the_defect_Å": 2.34, "in_the_perfect_film": "O at 1.98, 2.00, 2.02 and 2.13 Å; nearest metal Ga at 3.06 Å", "moved_from_there_Å": 0.24, "initial-state_shift_in_r²SCAN_eV": 0.13, "of_which_the_change_from_the_perfect_film_eV": -0.29, "shift_with_the_hole_eV": {"r²SCAN": 0.19, "LAK": 0.19, "HSE06": 0.21}}], "other_atoms_within_4_Å": {"columns": "the atom (and its neighbours), its distance from the defect in Å, its initial-state shift in r²SCAN, and the change in that from the perfect film, in eV", "rows": ["O 149 (Ga2) 1.65 -0.47 0.19", "Ga 29 (4 O) 2.38 0.07 0.27", "Zn 54 (4 O) 2.52 0.22 -0.10", "Ga 5 (4 O) 2.75 -0.02 0.05", "O 162 (Ga2Zn) 2.77 0.39 -0.05", "O 158 (Ga3) 2.85 0.56 -0.01", "O 72 (Ga2Zn) 2.88 0.22 0.09", "Ga 26 (4 O) 3.24 0.19 -0.03", "O 146 (Ga2Zn) 3.53 0.04 0.01", "O 161 (Ga2Zn) 3.54 -0.15 0.08", "O 142 (Ga3) 3.64 0.89 0.24", "O 132 (Ga2Zn) 3.66 0.07 0.10", "Zn 57 (4 O) 3.68 0.55 -0.01", "O 145 (Ga3) 3.69 0.09 0.10", "O 74 (Ga3) 3.69 0.60 0.06", "O 121 (Ga2Zn2) 3.71 0.65 0.15", "O 96 (Ga2Zn) 3.78 -0.05 -0.07", "Zn 60 (4 O) 3.82 0.50 0.11", "Ga 42 (4 O) 3.87 0.31 0.07", "O 123 (GaZn3) 3.91 0.89 0.16", "O 147 (Ga3) 3.95 0.15 -0.10", "Ga 25 (5 O) 3.96 0.16 0.07"]}, "initial-state_shifts_in_r²SCAN_of_the_cell's_95_O_other_than_a_hydroxyl's": {"mean_change_from_the_perfect_film_of_the_14_within_4_Å_eV": 0.07, "greatest_eV": {"here": 1.17, "at_the_same_sites_in_the_perfect_film": 1.01}, "number_over_+0.8_eV": {"here": 4, "at_the_same_sites_in_the_perfect_film": 1}}, "rough_addition_to_the_shifts_beside_the_defect_if_it_were_alone,_with_no_background_or_free_carriers,_as_a_point_charge_in_the_film's_calculated_static_permittivity_eV": 0.25, "mean_seconds_for_one_hole_on_16_vCPUs,_with_the_last_two_starting_from_r²SCAN's_orbitals": {"the start in PBEsol": 250, "r²SCAN": 300, "LAK": 293, "HSE06": 2554}, "run_times": ["r²SCAN ground state, with core levels and field gradients, in VASP, 2 runs (168 to 169 atoms): 547 to 762 s each on 16 vCPUs (AMD EPYC).", "single points with a core hole in r²SCAN, then LAK, then HSE06, in VASP, 2 runs (169 atoms): 3,326 to 3,472 s each on 16 vCPUs (AMD EPYC, Intel Xeon).", "LAK ground state, with core levels and field gradients, in VASP (169 atoms): 641 s on 16 vCPUs (AMD EPYC).", "HSE06 ground state, with core levels and field gradients, in VASP (169 atoms): 2,374 s on 16 vCPUs (Intel Xeon)."]}